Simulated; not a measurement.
{"formula": "Al2S3", "space_group": "I4_1/amd", "property": "point defect", "of": {"defect": "O on S's site", "site": ["S", "16h", 0, 0.013, 0.078]}, "method": {"name": "HSE06 supercell at one k-point, with the atoms held where r²SCAN left them after a search in PBEsol, and corrected for its size", "program": "VASP 6.6.1, with our DFT code for the band gap and the permittivities, and pydefect 0.10.1 for the correction"}, "notes": ["An electron that might trap itself beside it wasn't sought.", "The remaining notes are on the crystal's structure and ground state.", "The gap in r²SCAN is typically 20 to 30% too narrow, by our tests."], "caution": "Some of these results are doubtful; see the notes after them.", "values": {"stable_charges": null, "transition_levels": null}, "structure": {"origin_choice": 2, "cell": {"a": 7.049, "c": 29.966}, "sites": [["Al", "8c", 0, 0, 0], ["Al", "8e", 0, 0.25, 0.2047], ["Al", "16h", 0, 0.0204, 0.6683], ["S", "16h", 0, 0.0072, 0.7496], ["S", "16h", 0, 0.013, 0.078], ["S", "16h", 0, 0.0192, 0.4131]], "relaxed_in": "r²SCAN", "starting_structure": "a calculated one from the Materials Project"}, "ground_state": {"method": "r²SCAN", "program": "our DFT code", "energy_above_hull_meV_per_atom": 0, "magnetic_order": "none"}, "notes_on_the_results": {"notes": ["Charges from +2 to −2 were calculated, in a supercell of 80 atoms whose images lie 10.0 Å apart. There, at one mean-value k-point, away from Γ, VASP relaxed 17 defect structures with PBEsol, and then, with r²SCAN, the best at each charge that the defect held. A relaxation stops, often at its first step in the second functional, once it is predicted to gain under 4 meV more in the first or 8 meV in the second, and that gain is counted. One that runs out of steps may have up to 50 meV left. The size correction (after Kumagai and Oba) uses a static permittivity of 10.2 to 10.7 by axis. Of three sites it is on the one that is lowest at a charge of 0, by 0.50 and 0.60 eV in PBEsol. Its other charges were started only there, and on another site its levels may differ.", "VASP then ran HSE06 on two of the defect's structures and on the perfect cell, with the atoms held. Those are the states that were stable in r²SCAN or might become so, and the hybrid hasn't tested any other charge. The valence-band top is the perfect cell's highest level, moved by r²SCAN's step from its k-point to the true top, and the gap of 2.6 eV is HSE06's by our DFT code.", "Its levels in HSE06 aren't settled, since the study in r²SCAN, with self-interaction taken out, traps a hole on it, and the hybrid binds it less than that study does, and by under 0.6 eV if at all, on a structure from that study.", "Counting from the valence-band top, the study from r²SCAN's energies, in the same gap, has (+1/0) at 0.38 eV. That study's energy at a charge of +1 isn't plain r²SCAN's, whose self-interaction tends to spread a carrier. The trapped hole's energy is taken from its orbital, as calculated in the same structure without that carrier. Not all of that study's levels are settled.", "These further numbers aren't settled. By HSE06's own states, at +1 and 0, (+1/0) lies 0.09 eV above the valence-band top. The energy of so spread a hole depends on the cell. At its one k-point, the perfect crystal's highest filled level lies 0.04 eV below the valence-band top, and the hole gains up to 0.09 eV by exchange with itself."], "on_the_method": {"known_error": "This sort of defect wasn't checked systematically, but donors' levels deeper than 0.1 eV were 0.3 eV from measured ones on average, and anion vacancies' 0.5 eV."}}, "run_times": {"this_property": ["Our DFT code, r²SCAN single point (40 atoms, 25 k-points): 17 s on 4 vCPUs (AMD EPYC).", "Our DFT code, HSE06 single point with band energies (40 atoms, 25 k-points, bands at 1 k-point): 2.5 min on 32 vCPUs (AMD EPYC).", "Our DFT code, r²SCAN single point with band energies (40 atoms, 25 k-points, bands at 4 k-points): 9 s on 16 vCPUs (AMD EPYC).", "Our DFT code, r²SCAN DFPT Γ-point phonons, permittivity and Born charges with their ground state (40 atoms, 25 k-points, further k-points of its own for the field's response): 2.0 min on 16 vCPUs (AMD EPYC).", "pydefect, finite-size charge corrections, 20 runs: 2 to 6 s each on 4 vCPUs, summing to 61 s.", "Its runs, timed or not, include those on the perfect crystal, and the semilocal search for the defect's structures."]}}